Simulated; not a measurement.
{"formula": "Ta2RuSi2", "space_group": "P4/mbm", "property": "optical response and colour of a metal", "method": {"name": "r²SCAN", "program": "dft", "known_error": "In our tests on 21 metals, its reflectance near 633 nm missed the measured one by 4 percentage points in the median, but by 19 to 28 in copper, TiN and AuAl₂, and in an earlier test by 38 in VN."}, "notes": ["The spectrum is that of independent particles, without local fields or spin–orbit coupling. The free electrons' damping isn't calculated, but taken as 0.1 eV. The transitions between bands are smeared by 0.1 eV, and their lifetimes, which would smooth peaks and dips, are left out.", "A reflectance is a flat surface's at normal incidence, and the colour is that of its mirror reflection in daylight. They and ε are means over polarisations. The film is free-standing and has that mean ε, and the sunlight is AM1.5G. The sphere is far smaller than the wavelength, and a value for a range is a mean over photon energy. The dip is the lowest clear local minimum from 390 to 750 nm, and its place is only rough."], "caution": "Some of these results are doubtful; see the notes after them.", "structure": {"cell": {"a": 6.058, "c": 4.071}, "sites": [["Ta", "4g", 0.1604, 0.6604, 0], ["Ru", "2b", 0, 0, 0.5], ["Si", "4h", 0.362, 0.862, 0.5]], "relaxed_in": "r²SCAN", "starting_structure": "a calculated one from the Alexandria database"}, "values": {"unscreened_plasma_energy_of_free_electrons_eV": null, "polarisation_of_plasmon_and_onset": "none, as they are those of the mean ε", "lowest_plasmon_eV": null, "interband_onset_eV": null, "reflectance_percent": {"450 nm": 49, "550 nm": 50, "633 nm": 51, "650 nm": 51}, "permittivity_at_633_nm": {"ε1": 18, "ε2": 24}, "dip_in_reflectance": {"wavelength_nm": 740, "reflectance_percent": 48}, "interband_ε2": {"0.5 eV": 13, "0.75 eV": 32, "1 eV": 32, "1.25 eV": 21, "1.5 eV": 21, "2 eV": 24, "3 eV": 25, "5 eV": 12}, "colour_CIELAB": {"L*": 76, "a*": 0, "b*": 1, "C*": 1}, "sunlight_absorbed_by_an_opaque_piece_percent": 48, "daylight_through_a_10_nm_film_percent": 18, "width_of_hyperbolic_range_eV": 0.0, "absorption_of_a_small_sphere_in_water_um2_per_um3": {"400 to 700 nm": 7.6, "700 to 1350 nm": 3.3}, "mean_interband_ε2_from_800_to_2500_nm": 25}, "ground_state": {"method": "r²SCAN", "program": "dft", "energy_above_hull_meV_per_atom": 72, "magnetic_order": "none"}, "notes_on_the_results": {"notes": ["In this method it is a semimetal, whose few free carriers depend on how the Fermi level is smeared. Their plasma energy comes out about 1.3 eV, which is too rough to count as a value, and the plasmon gets none either.", "Up to 8 eV, the mean ε₂ of the transitions between bands has local peaks of 32 at 0.9 eV and 25 at 3.1 eV. It is already over 1 at 0.3 eV, the lowest energy that is looked at, so no onset is given.", "At 633 nm, depending on the polarisation, it reflects 54% across c and 45% along c, a contrast of 9 points.", "The absorption of a small sphere of it in water has no strong, clear peak between 0.5 and 5 eV, but rises to 37 μm² per μm³ by 5 eV. The sphere's plasmon needs ε₁ near −3.5 and a small ε₂.", "From 5.22 eV to 6.83 eV, ε₁ is negative for one polarisation and positive for another, and that is the widest of several such stretches. But to count as hyperbolic it has to be larger in size than ε₂ in both, and no such range is 0.05 eV wide. Within that stretch it comes nearest at 5.57 eV, where ε is −0.92 + 11i across c and 0.92 + 11i along c."]}, "run_times": {"this_property": ["r²SCAN single point with independent-particle optics (10 atoms, 384 k-points, 96-point k-mesh for the optics, 127 bands, k·p interpolation between the k-points): 57 s on 4 vCPUs (AMD EPYC)."]}}